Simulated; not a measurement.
{"formula": "C13H16O5", "space_group": "C2", "property": "relaxed structure and formation energy", "method": {"name": "r²SCAN+rVV10", "program": "dft", "known_error": "On molecular and organic crystals with hydrogen in our tests, none with a Hubbard U, it put 14 formation energies 0.1 eV per atom below their measured enthalpies, and made volumes 5% too small, on average. Its competing phases and elements may have used any of our builds. Put on one zero, their energies agreed within 0.13 meV per atom in nine of ten, but about one magnetic run in fifty ended in another state."}, "notes": ["A learned potential took the relaxation's first steps, and DFT finished it. No distortion of lower symmetry was looked for, except any that an order of spins or orbitals brings, so the crystal may be unstable against one.", "The hull is built from a list of measured and predicted phases of these elements, in the same method. Most of those were relaxed by a learned potential and then loosely by DFT, which in a few left the potential's cell as it was.", "The formation energy leaves out zero-point energy, which matters with so much hydrogen.", "The cohesive energy is relative to free atoms, and not to free molecules.", "An organic compound can lie far above the hull and still keep, since its bonds change only over high barriers.", "The groups are judged by their atoms' distances, and leave out bonds to metals.", "A label such as C1 counts that element's sites, in the structure's order.", "The formation energy is relative to graphite, H₂ molecules and O₂ molecules.", "Our list of phases has no other structure of this formula, so none was compared.", "In a crystal of molecules, the gap in r²SCAN+rVV10 was typically 35 to 45% narrower than by G₀W₀ in our tests."], "structure": {"cell": {"a": 11.769, "b": 5.583, "c": 17.602, "beta": 101.11}, "sites": [["C", "4c", 0.0111, 0, 0.3865], ["C", "4c", 0.0285, 0.8021, 0.7242], ["C", "4c", 0.0535, 0.5185, 0.9098], ["C", "4c", 0.0946, 0.6752, 0.6694], ["C", "4c", 0.093, 0.7048, 0.2789], ["C", "4c", 0.1024, 0.3625, 0.8635], ["C", "4c", 0.1153, 0.7174, 0.9429], ["C", "4c", 0.1392, 0.9355, 0.4052], ["C", "4c", 0.1646, 0.7076, 0.3621], ["C", "4c", 0.214, 0.4033, 0.8501], ["C", "4c", 0.2239, 0.1005, 0.1154], ["C", "4c", 0.2269, 0.7569, 0.9306], ["C", "4c", 0.235, 0.736, 0.201], ["H", "4c", 0.0076, 0.1577, 0.5812], ["H", "4c", 0.0334, 0.4867, 0.0803], ["H", "4c", 0.0529, 0.211, 0.8361], ["H", "4c", 0.0708, 0.4872, 0.6604], ["H", "4c", 0.0756, 0.8101, 0.7839], ["H", "4c", 0.0777, 0.8421, 0.9782], ["H", "4c", 0.0873, 0.518, 0.2587], ["H", "4c", 0.1268, 0.8243, 0.5106], ["H", "4c", 0.1374, 0.1312, 0.1261], ["H", "4c", 0.1881, 0.6939, 0.6892], ["H", "4c", 0.1842, 0.0874, 0.3854], ["H", "4c", 0.1966, 0.4781, 0.4467], ["H", "4c", 0.1969, 0.1768, 0.7512], ["H", "4c", 0.201, 0.5746, 0.1684], ["H", "4c", 0.2249, 0.4106, 0.0428], ["H", "4c", 0.2429, 0.2075, 0.6409], ["O", "4c", 0.0207, 0.0422, 0.6935], ["O", "4c", 0.0604, 0.8055, 0.5979], ["O", "4c", 0.1374, 0.4978, 0.3996], ["O", "4c", 0.1439, 0.8521, 0.2288], ["O", "4c", 0.1798, 0.9163, 0.4858]], "relaxed_in": "r²SCAN+rVV10", "before_relaxation": {"source": "a measured one from the Crystallography Open Database", "space_group": "C2", "cell": {"a": 11.975, "b": 5.749, "c": 18.076, "beta": 100.3}, "sites": [["C", "4c", 0.0149, 0, 0.3855], ["C", "4c", 0.0186, 0.7971, 0.7196], ["C", "4c", 0.0589, 0.498, 0.9075], ["C", "4c", 0.0848, 0.679, 0.6656], ["C", "4c", 0.1014, 0.7033, 0.2852], ["C", "4c", 0.1045, 0.352, 0.8603], ["C", "4c", 0.1192, 0.6862, 0.9402], ["C", "4c", 0.1402, 0.938, 0.4058], ["C", "4c", 0.1691, 0.7154, 0.3666], ["C", "4c", 0.2134, 0.3898, 0.8459], ["C", "4c", 0.2266, 0.0796, 0.1201], ["C", "4c", 0.2272, 0.726, 0.9266], ["C", "4c", 0.2379, 0.7281, 0.2051], ["H", "4c", 0.001, 0.1524, 0.5872], ["H", "4c", 0.0224, 0.4669, 0.0817], ["H", "4c", 0.0576, 0.2121, 0.8353], ["H", "4c", 0.0599, 0.5076, 0.6563], ["H", "4c", 0.0603, 0.7932, 0.7752], ["H", "4c", 0.0842, 0.7979, 0.9751], ["H", "4c", 0.0973, 0.5316, 0.2675], ["H", "4c", 0.124, 0.8221, 0.5031], ["H", "4c", 0.1451, 0.1121, 0.1302], ["H", "4c", 0.1716, 0.6867, 0.6862], ["H", "4c", 0.1881, 0.0748, 0.3903], ["H", "4c", 0.191, 0.4881, 0.449], ["H", "4c", 0.1981, 0.1752, 0.7514], ["H", "4c", 0.2031, 0.5844, 0.1748], ["H", "4c", 0.2266, 0.3677, 0.0486], ["H", "4c", 0.2445, 0.2149, 0.6352], ["O", "4c", 0.0129, 0.0324, 0.6925], ["O", "4c", 0.0562, 0.8141, 0.5981], ["O", "4c", 0.1425, 0.5128, 0.404], ["O", "4c", 0.1525, 0.8444, 0.2357], ["O", "4c", 0.1748, 0.9225, 0.485]]}}, "values": {"formation_energy_eV_per_atom": -0.301, "energy_above_hull_meV_per_atom": 227, "cohesive_energy_eV_per_atom": 4.77, "band_gap_eV": 4.04, "gap_is_direct": false, "least_direct_gap_eV": 4.15, "density_g_per_cm3": 1.48, "volume_Å3_per_atom": 8.34, "magnetic_order": "none", "covalent_groups_of_non_metals_per_formula_unit": {"C13H16O5": 1}, "dimensions_of_bonding": 0, "is_polar": true, "nearest_neighbours_Å": {"H–O": 0.97, "C–H": 1.08, "C–C": 1.39, "C–O": 1.41}, "neighbours": {"C1": "1 H at 1.09 Å, 2 O at 1.41 and 1.43 Å and 1 C at 1.52 Å", "C2, C5, C8 and C9": "1 H at 1.09 to 1.10 Å, 1 O at 1.41 to 1.44 Å and 2 C at 1.52 to 1.54 Å", "C3, C6, C7, C11 and C12": "1 H at 1.08 to 1.09 Å and 2 C at 1.39 to 1.40 Å (C–C–C 120°)", "C4 and C13": "2 H at 1.09 to 1.10 Å (107 to 111° apart), 1 O at 1.42 to 1.44 Å and 1 C at 1.50 to 1.53 Å (O–C–C 103 to 110°)", "C10": "3 C (1 at 1.39, 1 at 1.40 and 1 at 1.50 Å)", "H1, H2, H3, H4, H5, H6, H7, H9, H10, H11, H13, H14, H15 and H16": "1 C at 1.08 to 1.10 Å", "H8": "1 O at 0.97 Å, facing 1 O at 1.86 Å (O–H···O 144°)", "H12": "1 O at 0.98 Å, facing 1 O at 1.73 Å (O–H···O 166°)", "O1, O2 and O4": "2 C at 1.41 to 1.44 Å (102 to 113° apart)", "O3 and O5": "1 H at 0.97 to 0.98 Å and 1 C at 1.41 Å"}, "lowest_mixture_of_other_formulas": [{"formula": "H2O", "space_group": "R-3", "share_of_atoms": 0.441, "formation_energy_eV_per_atom": -1.067, "structure_is_from": "the Materials Project"}, {"formula": "C", "share_of_atoms": 0.338}, {"formula": "CH4", "space_group": "I-43m", "share_of_atoms": 0.221, "formation_energy_eV_per_atom": -0.258, "structure_is_from": "the Materials Project"}], "energy_above_that_mixture_meV_per_atom": 227}, "measured": ["Measured at 293 K: a = 11.975 Å, b = 5.749 Å, c = 18.076 Å and β = 100.30° (Foces-Foces, Acta Crystallographica C, 2001; COD 2011803). The relaxed volume is 7.3% smaller. In the measured cell, the relaxed fractional coordinates put every atom but H within 0.16 Å of its measured place, and every H within 0.25 Å. A measured place of H is often rough, above all where it was found with X-rays, which hardly see H and put it too near the atom that it is bonded to."], "notes_on_the_results": {"notes": ["Its volume ends 7% smaller than in the measured structure from which it began. The calculation leaves out thermal and zero-point expansion.", "The strongest bonds, judged by their lengths, form separate C₁₃H₁₆O₅ groups, and the shortest contact between those is H–O at 1.73 Å. Between atoms other than H it is O–O at 2.69 Å.", "No moments survive from a start with parallel spins.", "The band gap is indirect, from the zone-boundary point k = (1, 0, 0) to the zone-boundary point k = (0.5, 0.5, −0.5). The least direct gap lies at Γ. Here k is in the reciprocal axes of the conventional cell."]}, "run_times": {"relaxation_and_ground_state": ["The learned potential PET-MAD, first guess at the structure, which DFT may not use (68 atoms): 59 s on 4 vCPUs (AMD EPYC).", "r²SCAN+rVV10 single point (68 atoms, 15 k-points, spin-polarised): 37 s on 16 vCPUs (Intel Xeon).", "r²SCAN+rVV10 relaxation, 2 runs (68 atoms): 26 s (80 k-points, 2 steps) and 37 s (15 k-points, 12 steps) on 16 vCPUs (AMD EPYC).", "r²SCAN+rVV10 single point with band energies, 2 runs (68 atoms, 15 k-points): 29 s (bands at 44 k-points) and 40 s (bands at 65 k-points) on 16 vCPUs (AMD EPYC).", "Together these used 49 vCPU-minutes."]}}